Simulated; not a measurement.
{"formula": "Na2HgPdCl6", "space_group": "P1", "property": "Bader charges", "method": {"name": "r²SCAN+rVV10, with Bader's analysis of the density", "program": "our DFT code", "known_error": "In our tests on over 100 crystals, our DFT code's and VASP's mean charges of an element differed by 0.01 e in the median, and by about 0.3 e at most, in perchlorates, where our DFT code's match a calculation with all the electrons."}, "notes": ["Sites are numbered by element in the order of the structure's list, and are given only where an element's atoms differ by 0.05 e or more.", "A Bader charge is not an oxidation state: in a salt it's usually smaller, and in an alloy it also counts how the atoms share the space.", "Our own script averages the atoms' charges, and gives any maximum of the density on a bond between two like atoms of a non-metal or metalloid to those atoms.", "The values leave out spin–orbit coupling.", "The remaining notes are on the crystal's structure and ground state.", "In our tests on compounds of Rh, Ir, Pd, Pt or Au with oxygen or a halogen, the gap in r²SCAN+rVV10 was typically 30 to 50% narrower than HSE06's, which may itself be too wide."], "caution": "The crystal's structure or ground state is in some doubt; see the notes after the results.", "values": {"mean_charges_e": {"Na": 0.89, "Hg": 0.89, "Pd": 0.71, "Cl": -0.56}, "charges_of_unlike_sites_e": {"Cl1": -0.55, "Cl2": -0.57, "Cl3": -0.59, "Cl4": -0.56, "Cl5": -0.57, "Cl6": -0.54}, "mean_basin_volumes_Å3": {"Na": 9.4, "Hg": 21.8, "Pd": 17.7, "Cl": 31.1}}, "structure": {"cell": {"a": 6.578, "b": 6.584, "c": 7.231, "alpha": 88.91, "beta": 62.26, "gamma": 65.9}, "sites": [["Na", "1a", 0, 0, 0], ["Na", "1a", 0.0215, 0.4697, 0.5172], ["Hg", "1a", 0.4071, 0.8019, 0.4342], ["Pd", "1a", 0.39, 0.3155, 0.9581], ["Cl", "1a", -0.0353, 0.8908, 0.6542], ["Cl", "1a", 0.2288, 0.0988, 0.1868], ["Cl", "1a", 0.2621, 0.2246, 0.733], ["Cl", "1a", 0.527, 0.3849, 0.1824], ["Cl", "1a", 0.5121, 0.5674, 0.7601], ["Cl", "1a", 0.8468, 0.714, 0.2432]], "relaxed_in": "r²SCAN+rVV10", "starting_structure": "a calculated one from the Alexandria database"}, "ground_state": {"method": "r²SCAN+rVV10", "program": "our DFT code", "energy_above_hull_meV_per_atom": 37, "magnetic_order": "none"}, "notes_on_the_results": {"notes": ["The remaining notes are on the crystal's structure and ground state.", "The crystal's relaxation moved far from the starting structure."]}, "run_times": {"this_property": ["Our DFT code, r²SCAN+rVV10 single point with Bader charges (10 atoms, 180 k-points): 30 s on 16 vCPUs (Intel Xeon)."]}}